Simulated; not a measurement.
{"formula": "C4H4N6S2", "space_group": "C2/c", "property": "electric field gradients and quadrupole couplings", "method": {"name": "r²SCAN+rVV10", "program": "dft", "known_error": "In our tests on 74 crystals, 83 quadrupole couplings of various elements lay typically 10% from the measured ones, and within 25% four times in five, though small ones can be far off."}, "notes": ["The gradients are for atoms at rest. Vzz is the tensor's principal value of largest size. A coupling is the size of eQVzz/h, for the isotope's tabulated quadrupole moment Q (Stone, IAEA, INDC(NDS)-0833, 2021). A site's number counts its element's sites in the structure's order.", "Our tests had no ²H, and no ¹⁴N in a molecule. Where water or a CH₃, NH₃ or NH₄ group turns, a measured coupling is an average, and can be far smaller.", "The remaining notes are on the crystal's structure and ground state.", "In a crystal of molecules, the gap in r²SCAN+rVV10 was typically 35 to 45% narrower than by G₀W₀ in our tests."], "values": {"sites": {"C1": {"Vzz_1e21_V_per_m2": -0.46, "asymmetry": 0.67}, "C2": {"Vzz_1e21_V_per_m2": -2.41, "asymmetry": 0.5}, "H1": {"Vzz_1e21_V_per_m2": 2.22, "asymmetry": 0.2, "isotope": "2H", "quadrupole_coupling_size_MHz": 0.153, "highest_NQR_line_MHz": 0.123}, "H2": {"Vzz_1e21_V_per_m2": 2.85, "asymmetry": 0.07, "isotope": "2H", "quadrupole_coupling_size_MHz": 0.197, "highest_NQR_line_MHz": 0.151}, "N1": {"Vzz_1e21_V_per_m2": -9.15, "asymmetry": 0.62, "Vzz_axis": "at 35° to its shortest bond (to C)", "isotope": "14N", "quadrupole_coupling_size_MHz": 4.52, "highest_NQR_line_MHz": 4.09}, "N2": {"Vzz_1e21_V_per_m2": -6.89, "asymmetry": 0.18, "Vzz_axis": "at 50° to its shortest bond (to C)", "isotope": "14N", "quadrupole_coupling_size_MHz": 3.41, "highest_NQR_line_MHz": 2.71}, "N3": {"Vzz_1e21_V_per_m2": 5.26, "asymmetry": 0.56, "Vzz_axis": "at 75° to the line to its nearest atom, an H", "isotope": "14N", "quadrupole_coupling_size_MHz": 2.6, "highest_NQR_line_MHz": 2.31}, "S": {"Vzz_1e21_V_per_m2": -29.5, "asymmetry": 0.58, "isotope": "33S", "quadrupole_coupling_size_MHz": 49.6, "highest_NQR_line_MHz": 26.1}}}, "structure": {"cell": {"a": 13.663, "b": 6.268, "c": 9.901, "beta": 122.06}, "sites": [["C", "8f", 0.1123, 0.2254, 0.46], ["C", "8f", 0.1428, 0.0802, 0.0636], ["H", "8f", 0.1345, 0.0369, 0.7626], ["H", "8f", 0.1566, 0.2488, 0.089], ["N", "8f", 0.1131, 0.2579, 0.5929], ["N", "8f", 0.1311, 0.0183, 0.4373], ["N", "8f", 0.1324, 0.061, 0.6566], ["S", "8f", 0.0894, 0.4285, 0.3248]], "relaxed_in": "r²SCAN+rVV10", "starting_structure": "a measured one from the Crystallography Open Database"}, "ground_state": {"method": "r²SCAN+rVV10", "program": "dft", "energy_above_hull_meV_per_atom": 221, "magnetic_order": "none"}, "notes_on_the_results": {"notes": ["By Löwdin's projections, N1's p orbital along the axis of Vzz holds 1.55 electrons, and the two across it 1.10 each on average; N2's p orbital along the axis of Vzz holds 1.54 electrons, and the two across it 1.19 each on average; N3's p orbital along the axis of Vzz holds 1.08 electrons, and the two across it 1.38 each on average. These counts move charge from anions to cations, so they compare only between sites with like neighbours, and to about 0.03 electron. In our tests such counts followed large changes of a gradient, but not always those of about 10%."]}, "run_times": {"this_property": ["r²SCAN+rVV10 single point with electric field gradients (32 atoms, 120 k-points): 9 s on 16 vCPUs (AMD EPYC).", "r²SCAN+rVV10 single point (32 atoms, 120 k-points): 15 s on 16 vCPUs (AMD EPYC).", "Together these used 6.4 vCPU-minutes."]}}